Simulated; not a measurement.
{"formula": "Hf3CrCo8", "space_group": "R3m", "property": "magnetic ground state among collinear orders", "method": {"name": "r²SCAN", "program": "dft", "known_error": "On metals of V to Ni other than oxides and halides in our tests, it told rightly whether a magnet has a net moment or is an antiferromagnet in 82 of 96, made strong magnets' net moments 14% too large on average, and gave moments to 13 of 22 that have no magnetic order. Its competing phases and elements may have used any of our builds. Put on one zero, their energies agreed within 0.13 meV per atom in nine of ten, but about one magnetic run in fifty ended in another state."}, "notes": ["The moments are spins alone, and a site's is that within a sphere whose radius is about 0.4 of its atom's shortest bond.", "A label such as Hf1 counts that element's sites, in the structure's order.", "The values with spin–orbit coupling rest on a further run, with no atom moved and the spins started along c. All the others leave it out.", "Moments that are too large can reverse the polarisation's sign, as they do in iron.", "r²SCAN puts the magnetic metals Cr, Fe and Co too low in energy beside many of their compounds, so one that has been made can seem unstable, most of all where that element is among its competing phases.", "In our tests r²SCAN made most magnetic metals' net moments too large, a few by over half. A weak moment can be several times too large, and even a large one may not be real."], "caution": "Some of these results are doubtful; see the notes after them.", "structure": {"cell": {"a": 4.828, "c": 23.691}, "sites": [["Hf", "3a", 0, 0, 0], ["Hf", "3a", 0, 0, 0.1289], ["Hf", "3a", 0, 0, 0.5117], ["Cr", "3a", 0, 0, 0.6322], ["Co", "3a", 0, 0, 0.3173], ["Co", "3a", 0, 0, 0.817], ["Co", "9b", 0.1668, 0.8332, 0.4007], ["Co", "9b", 0.1667, 0.8333, 0.9007]], "relaxed_in": "r²SCAN", "starting_structure": "a calculated one from the Alexandria database"}, "values": {"magnetic_order": "ferromagnetic", "kind_of_order_is_decided_in_this_method": true, "net_moment_μB_per_formula_unit": 13.44, "magnetisation_T": 0.98, "site_moments_μB": {"Hf1": -0.23, "Hf2": -0.32, "Hf3": -0.26, "Cr": 3.25, "Co1": 1.73, "Co2": 1.47, "Co3": 1.51, "Co4": 1.54}, "spin_polarisation_at_fermi_level_percent": -55, "with_spin_orbit": {"sizes_of_spin_moments_μB": {"Hf": 0.27, "Cr": 3.26, "Co": {"from": 1.47, "to": 1.72}}, "net_spin_moment_μB_per_formula_unit": 13.49}, "without_it_on_the_same_k_points": {"sizes_of_spin_moments_μB": {"Hf": 0.27, "Cr": 3.26, "Co": {"from": 1.47, "to": 1.73}}, "net_spin_moment_μB_per_formula_unit": 13.48}, "list_of_orders": [{"order": "parallel spins", "energy_meV_per_magnetic_atom": 0}, {"order": "spins opposed in all of the Co2–Co3 pairs at 2.41 Å, none of the Co1–Co4 pairs at 2.42 Å, none of the Co1–Co3 pairs at 2.42 Å, none of the Co2–Co4 pairs at 2.42 Å and none of the Co3–Cr pairs at 2.79 Å", "energy_meV_per_magnetic_atom": 29}, {"order": "spins opposed in none of the Co2–Co3 pairs at 2.41 Å, none of the Co1–Co4 pairs at 2.42 Å, none of the Co1–Co3 pairs at 2.42 Å, all of the Co2–Co4 pairs at 2.42 Å and none of the Co3–Cr pairs at 2.79 Å", "energy_meV_per_magnetic_atom": 31}, {"order": "Co opposed to Cr (spins opposed in none of the Co2–Co3 pairs at 2.41 Å, none of the Co1–Co4 pairs at 2.42 Å, none of the Co1–Co3 pairs at 2.42 Å, none of the Co2–Co4 pairs at 2.42 Å and all of the Co3–Cr pairs at 2.79 Å)", "energy_meV_per_magnetic_atom": 55}]}, "ground_state": {"method": "r²SCAN", "program": "dft", "energy_above_hull_meV_per_atom": 31}, "notes_on_the_results": {"notes": ["By their coarse meshes of k-points, the list's energies can be several meV off.", "The polarisation is averaged over about 0.1 eV, and is negative since it favours the minority spin.", "The opposed moments on Hf are too small to count in the order's name, and over 0.5 μB they would make it ferrimagnetic.", "This is the lowest state found from 34 collinear starts. The list's distances and energies, per Cr or Co atom, are from rougher runs with fewer k-points, on the structure relaxed from parallel spins. With the two compared states relaxed and with the full k-points, the best other state lies 24 meV per Cr or Co atom higher. The list leaves out further states, from +44 up."]}}